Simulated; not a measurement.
{"formula": "K2CrBr4", "space_group": "P4/mmm", "property": "altermagnetism and spin splitting", "method": {"name": "r²SCAN+U+rVV10 (U = 1 eV on Cr)", "program": "dft", "known_error": "Its classing of a given order agreed with a second analysis for all 137 antiferromagnets in our tests, so it is as sure as the calculated order and structure."}, "notes": ["The remaining notes are on the crystal's structure and ground state.", "In our tests on five chlorides and bromides, the gap in r²SCAN with a U was up to 1.5 eV too narrow.", "r²SCAN+U+rVV10 can choose the wrong magnetic order, or give one to a crystal that really has none."], "values": {"is_altermagnet": false, "largest_spin_moment_within_a_sphere_μB": 3.51}, "structure": {"cell": {"a": 7.514, "c": 4.151}, "sites": [["K", "2e", 0, 0.5, 0.5], ["Cr", "1a", 0, 0, 0], ["Br", "4j", 0.2361, 0.2361, 0]], "relaxed_in": "r²SCAN+U+rVV10 (U = 1 eV on Cr)", "starting_structure": "a calculated one, made by putting other elements into a structure from the Materials Project or the Crystallography Open Database and relaxing it with the learned potential PET-OMat"}, "ground_state": {"method": "r²SCAN+U+rVV10", "program": "dft", "energy_above_hull_meV_per_atom": 29, "magnetic_order": "antiferromagnetic"}, "notes_on_the_results": {"notes": ["In the calculated order, spins are opposed in all of the Cr–Cr pairs at 4.15 Å. The real crystal's pattern can be another.", "It isn't an altermagnet, since a translation takes one spin's atoms to the other's, which makes the two spins' bands the same at every k-point. None of the orders that were searched is one."]}}